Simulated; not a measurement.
{"formula": "Ba2Ag2CuMgF14", "space_group": "P-1", "property": "orbital make-up of the electronic states", "method": {"name": "r²SCAN+U (U = 3 eV on Cu), with Löwdin's projections of the states", "program": "our DFT code", "known_error": "In our tests on eleven compounds of Cr to Ni, VASP's U, which acts on other orbitals than our DFT code's, gave the d states 1 to 9 points more of the valence edge, in one made the lowest empty state another band's, and moved the d states' centre up by up to 0.4 eV and the anion's p down by up to 0.6 in the five where those were compared, while another choice of orbitals often changes a share by 10 to 60% of itself."}, "notes": ["Our DFT code projects the states on free atoms' orbitals, made orthogonal by Löwdin's method, and our own script averages over energy, so counts and shares are approximate.", "A shell's centre is the mean energy of the middle 80% of its filled states, over all its element's atoms, and its marks are the means around their 10% and 90% points. Its count includes its share of the bonds, so a formally empty shell has one too.", "What a shell has below the lowest energy that is counted, as in the 2s bands of N, O and F, is left out, so its count can be short.", "Energies are from the valence-band top, and states are counted down to −12 eV, or −17 for Ba 5p. A shell may have gaps between its marks, so its centre is a mean and needn't be a level. Weight in a distant band can pull a mark far out, and the centre too.", "The U lowers the filled states of the shell that it acts on and raises the empty ones, so these figures depend on its size.", "The shares of the highest filled and the lowest empty state are means over any states that are degenerate with them. Those within 0.3 eV can differ, since a flatter band nearby can outweigh that state.", "The rest of the states lies in shells that aren't named, such as most elements' outer s, or in no orbital, as between the atoms. Most metals' empty p shells aren't projected on, so their neighbours' counts and shares take in part of that weight.", "The empty d shell of Ba is projected on for the shares, and not for the counts.", "The d shell of Ba is wide enough to take in part of the neighbours' states, so its weight in the filled states can be too high.", "These states are calculated without spin–orbit coupling, which would split Ba 5p.", "The remaining notes are on the crystal's structure and ground state.", "r²SCAN+U can choose the wrong magnetic order, or give one to a crystal that really has none.", "Where Cu is beyond divalent, the gap and the moments can be false: r²SCAN with a U gave both to LaCuO₃, whose films are paramagnetic metals (Wang et al., arXiv:2504.07369, 2025)."], "caution": "The crystal's structure or ground state is in some doubt; see the notes after the results.", "structure": {"cell": {"a": 5.251, "b": 7.496, "c": 14.805, "alpha": 89.54, "beta": 89.91, "gamma": 69.6}, "sites": [["Ag", "2i", 0.3651, 0.2341, 0.127], ["Ag", "2i", 0.4002, 0.2334, 0.627], ["Ba", "2i", 0.2375, 0.3687, 0.3788], ["Ba", "2i", 0.3933, 0.3682, 0.879], ["Cu", "1a", 0, 0, 0], ["Cu", "1b", 0, 0, 0.5], ["Mg", "2i", 0.0491, 0.0016, 0.7502], ["F", "2i", 0.0465, 0.0811, 0.3806], ["F", "2i", 0.0681, 0.2217, 0.2195], ["F", "2i", 0.0647, 0.2743, 0.5441], ["F", "2i", 0.1268, 0.9173, 0.1194], ["F", "2i", 0.1234, 0.3471, 0.7291], ["F", "2i", 0.1459, 0.5089, 0.0885], ["F", "2i", 0.2292, 0.1517, 0.0061], ["F", "2i", 0.293, 0.7781, 0.2803], ["F", "2i", 0.3807, 0.8469, 0.494], ["F", "2i", 0.3548, 0.0257, 0.8331], ["F", "2i", 0.3389, 0.7255, 0.9559], ["F", "2i", 0.3447, 0.5091, 0.5896], ["F", "2i", 0.3801, 0.9728, 0.6668], ["F", "2i", 0.4766, 0.6485, 0.7713]], "relaxed_in": "r²SCAN+U (U = 3 eV on Cu)", "starting_structure": "a calculated one from the Materials Project"}, "values": {"filled_shells": {"Ag 4d": {"electrons_per_atom": 8.9, "centre_eV": -3.63, "lower_mark_eV": -5.6, "upper_mark_eV": -0.8}, "Ba 5p": {"electrons_per_atom": 6.0, "centre_eV": -9.33, "lower_mark_eV": -9.5, "upper_mark_eV": -8.1}, "Cu 3d": {"electrons_per_atom": 9.1, "centre_eV": -2.55, "lower_mark_eV": -4.9, "upper_mark_eV": -0.6}, "F 2p": {"electrons_per_atom": 5.7, "centre_eV": -2.51, "lower_mark_eV": -4.6, "upper_mark_eV": -1.0}}, "shares_within_0.3_eV_of_the_valence_band_top_percent": {"F 2p": 55, "Ag 4d": 25, "Cu 3d": 17, "the rest": 2}, "shares_within_0.3_eV_of_the_conduction_band_bottom_percent": {"F 2p": 50, "Ag 4d": 47, "Cu 3d": 1, "Ba 5d": 1, "the rest": 2}, "shares_of_the_highest_filled_state_percent": {"F 2p": 47, "Cu 3d": 36, "Ag 4d": 15, "the rest": 2}, "shares_of_the_lowest_empty_state_percent": {"F 2p": 49, "Ag 4d": 48, "Ba 5d": 1, "the rest": 2}}, "ground_state": {"method": "r²SCAN+U", "program": "our DFT code", "energy_above_hull_meV_per_atom": 53, "magnetic_order": "antiferromagnetic"}, "notes_on_the_results": {"notes": ["The highest energy at which Ba 5p holds most of the states is −9.19 eV, and the next band begins 3.20 eV above that.", "The remaining notes are on the crystal's structure and ground state.", "The crystal's structure is within 0.1 Å of space group C2/c.", "The electrons with a U may settle in several states, and this is the lowest that a search found in this cell.", "The crystal has moments on Ag, which has no U, and in our tests on such compounds the gap in r²SCAN+U was typically a third of HSE06's."]}, "run_times": {"this_property": ["Our DFT code, r²SCAN+U single point with density of states, 2 runs (80 atoms, 36 k-points, 192-point k-mesh for the density of states, spin-polarised): 15 to 18 min each on 16 vCPUs (AMD EPYC).", "Of these, the runs added for the analysis of the shells (methods run: r²SCAN+U) used 4.0 vCPU-hours.", "Of these, the runs added for the analysis of the band edges (methods run: r²SCAN+U) used 4.7 vCPU-hours.", "A calculation may also rest on runs that weren't added for it."]}}